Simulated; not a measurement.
{"formula": "LaReCdH6", "space_group": "F-43m", "property": "effective masses", "method": {"name": "r²SCAN without spin–orbit coupling or phonons, as the bare bands' conductivity masses, averaged over each edge's carriers at 300 K", "program": "The DFT code and BoltzTraP2 26.3.1", "known_error": "We have no test on bands as narrow as its holes', whose masses depend strongly on the functional, and whose real carriers often hop as small polarons, while in our tests the electrons' masses of 12 semiconductors were 8% off HSE06's."}, "notes": ["The distance to the next band is the least at one k-point, among the states within 0.1 eV of the edge.", "Spin–orbit coupling on its heavy atoms can change the masses markedly.", "The remaining notes are on the crystal's structure and ground state.", "The gap in r²SCAN is typically 20 to 30% too narrow, by our tests.", "With spin–orbit coupling a gap in r²SCAN is usually too narrow, so it needn't be nearer the real one than the gap without."], "values": {"electron_mass_mₑ": 0.88, "electron_density_of_states_mass_mₑ": 2.3, "effective_density_of_conduction_states_at_300_K_per_cm3": 8.9e+19, "conduction_bottom_at": "L", "distance_to_the_next_conduction_band_eV": 1.51, "hole_mass_mₑ": 5.3, "hole_density_of_states_mass_mₑ": 13, "effective_density_of_valence_states_at_300_K_per_cm3": 1.1e+21, "valence_top_at": "W", "distance_to_the_next_valence_band_eV": 0.01}, "structure": {"cell": {"a": 7.26}, "sites": [["La", "4a", 0, 0, 0], ["Re", "4c", 0.25, 0.25, 0.25], ["Cd", "4b", 0.5, 0.5, 0.5], ["H", "24g", 0.0082, 0.25, 0.25]], "relaxed_in": "r²SCAN", "starting_structure": "a calculated one, made by putting other elements into a structure from the Materials Project or the Crystallography Open Database and relaxing it with the learned potential PET-OMat"}, "ground_state": {"method": "r²SCAN", "program": "dft", "energy_above_hull_meV_per_atom": 0, "magnetic_order": "none"}, "run_times": {"this_property": ["r²SCAN single point with band energies, 3 runs (9 atoms, 5×5×5 k-mesh): from 8 s (bands at 29 k-points) to 17 s (bands at 148 k-points) on 4 vCPUs (Intel Xeon), summing to 39 s.", "r²SCAN single point with band energies, 2 runs (9 atoms, 5×5×5 k-mesh, bands at 320 k-points): 7 to 12 s each on 16 vCPUs (Intel Xeon).", "BoltzTraP2, band interpolation and Boltzmann transport (9 atoms, 4 bands, 240 irreducible k-points): 9 s on 4 vCPUs (AMD EPYC).", "Together these used 8.3 vCPU-minutes."]}}